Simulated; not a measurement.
{"series": "On LaF₃(0001), one La atom takes one I after another", "what_changes": "their number", "about": "These values are gathered from the members' own records, and the series may have further members that aren't given here. A pair of members is compared in the methods that have both. The methods disagree on it if two put it in opposite orders, each by more than any stated margin, and it's otherwise too close to tell if one is within that margin. Signs are counted likewise. A percentage is null where the mean size is within the margin. Agreement between methods doesn't show that they're right.", "quantities": [{"quantity": "the energy to take up the last ligand from its acid, in eV", "methods_and_checks": ["A model of a step in thermal atomic layer etching. Materials and reagents are varied systematically, so this pair needn't be a known or workable etch. Each value is the energy of its equation's right side less the left, so a large positive one is a very unfavourable step. What isn't in square brackets is a gas. Each gas is the one written molecule, though some would condense or form dimers, as those of Al and Ga do strongly. Plane-wave PAW DFT, with no zero-point terms. Learned potentials proposed the structures, r²SCAN+rVV10 converged them, and any other method is a single point on those. RPBE has no dispersion term, so can put a state that dispersion binds, as it does a large adsorbed molecule, far too high. This sort missed our check against the temperatures at which chlorosilanes and TiCl₄ begin to etch fluoride powders, which tests only an order. Over 17 cases, the energy of an atom's whole removal from one flat face in r²SCAN+rVV10 put 28 of 38 like pairs (74%) in the measured order, where the mark was 75% and chance gives 50%. Those cases rest on seven slabs, and no other ligand or sort of surface was tested. With two or more ligands on the atom, one search alone can miss a far lower form. "], "members": [{"member": "1", "note": "[surface] + HI → [La with 1 I] + HF.", "r²SCAN+rVV10": -0.15, "HSE06-D3(BJ)": -0.43, "rev-vdW-DF2": -0.05, "RPBE": 0.18, "ωB97M-V": -0.23}, {"member": "2", "note": "[La with 1 I] + HI → [La with 2 I] + HF.", "r²SCAN+rVV10": -0.13, "HSE06-D3(BJ)": -0.43, "rev-vdW-DF2": -0.03, "RPBE": 0.21, "ωB97M-V": -0.21}, {"member": "3", "note": "[La with 2 I] + HI → [La with 3 I] + HF.", "r²SCAN+rVV10": -0.08, "HSE06-D3(BJ)": -0.37, "rev-vdW-DF2": 0.02, "RPBE": 0.28, "ωB97M-V": -0.16}], "agreement": {"margin": 0.03, "all methods but RPBE": {"on_each_member's_sign": {"agree": 1, "disagree": 0, "too_close_to_tell": 2}, "on_each_pair's_order": {"agree": 2, "disagree": 0, "too_close_to_tell": 1}}, "all methods": {"on_each_member's_sign": {"agree": 0, "disagree": 3}, "on_each_pair's_order": {"agree": 2, "disagree": 0, "too_close_to_tell": 1}}, "HSE06-D3(BJ) against r²SCAN+rVV10": {"on_each_member's_sign": {"agree": 3, "disagree": 0}, "on_each_pair's_order": {"agree": 2, "disagree": 0, "too_close_to_tell": 1}, "mean_difference": -0.29, "mean_absolute_difference_as_percent_of_the_mean_size": 241.7, "mean_absolute_difference_in_changes_between_members_as_percent_of_their_mean_size": 28.6}, "rev-vdW-DF2 against r²SCAN+rVV10": {"on_each_member's_sign": {"agree": 1, "disagree": 0, "too_close_to_tell": 2}, "on_each_pair's_order": {"agree": 2, "disagree": 0, "too_close_to_tell": 1}, "mean_difference": 0.1, "mean_absolute_difference_as_percent_of_the_mean_size": 83.3, "mean_absolute_difference_in_changes_between_members_as_percent_of_their_mean_size": 0.0}, "ωB97M-V against r²SCAN+rVV10": {"on_each_member's_sign": {"agree": 3, "disagree": 0}, "on_each_pair's_order": {"agree": 2, "disagree": 0, "too_close_to_tell": 1}, "mean_difference": -0.08, "mean_absolute_difference_as_percent_of_the_mean_size": 66.7, "mean_absolute_difference_in_changes_between_members_as_percent_of_their_mean_size": 0.0}, "RPBE against r²SCAN+rVV10": {"on_each_member's_sign": {"agree": 0, "disagree": 3}, "on_each_pair's_order": {"agree": 2, "disagree": 0, "too_close_to_tell": 1}, "mean_difference": 0.343, "mean_absolute_difference_as_percent_of_the_mean_size": 286.1, "mean_absolute_difference_in_changes_between_members_as_percent_of_their_mean_size": 42.9}}}, {"quantity": "the energy for the atom to leave with its ligands, in eV", "methods_and_checks": ["A model of a step in thermal atomic layer etching. Materials and reagents are varied systematically, so this pair needn't be a known or workable etch. Each value is the energy of its equation's right side less the left, so a large positive one is a very unfavourable step. What isn't in square brackets is a gas. Each gas is the one written molecule, though some would condense or form dimers, as those of Al and Ga do strongly. Plane-wave PAW DFT, with no zero-point terms. Learned potentials proposed the structures, r²SCAN+rVV10 converged them, and any other method is a single point on those. RPBE has no dispersion term, so can put a state that dispersion binds, as it does a large adsorbed molecule, far too high. This sort missed our check against the temperatures at which chlorosilanes and TiCl₄ begin to etch fluoride powders, which tests only an order. Over 17 cases, the energy of an atom's whole removal from one flat face in r²SCAN+rVV10 put 28 of 38 like pairs (74%) in the measured order, where the mark was 75% and chance gives 50%. Those cases rest on seven slabs, and no other ligand or sort of surface was tested. With two or more ligands on the atom, one search alone can miss a far lower form. "], "members": [{"member": "1", "note": "[La with 1 I] → [vacancy] + LaF₂I.", "r²SCAN+rVV10": 6.43, "HSE06-D3(BJ)": 6.18, "rev-vdW-DF2": 5.46, "RPBE": 2.92, "ωB97M-V": 6.69}, {"member": "2", "note": "[La with 2 I] → [vacancy] + LaFI₂.", "r²SCAN+rVV10": 6.64, "HSE06-D3(BJ)": 6.59, "rev-vdW-DF2": 5.68, "RPBE": 2.88, "ωB97M-V": 7.0}, {"member": "3", "note": "[La with 3 I] → [vacancy] + LaI₃.", "r²SCAN+rVV10": 6.88, "HSE06-D3(BJ)": 7.01, "rev-vdW-DF2": 5.92, "RPBE": 2.85, "ωB97M-V": 7.36}], "agreement": {"margin": 0.03, "all methods but RPBE": {"on_each_member's_sign": {"agree": 3, "disagree": 0}, "on_each_pair's_order": {"agree": 3, "disagree": 0}}, "all methods": {"on_each_member's_sign": {"agree": 3, "disagree": 0}, "on_each_pair's_order": {"agree": 0, "disagree": 2, "too_close_to_tell": 1}}, "HSE06-D3(BJ) against r²SCAN+rVV10": {"on_each_member's_sign": {"agree": 3, "disagree": 0}, "on_each_pair's_order": {"agree": 3, "disagree": 0}, "mean_difference": -0.0567, "mean_absolute_difference_as_percent_of_the_mean_size": 2.2, "mean_absolute_difference_in_changes_between_members_as_percent_of_their_mean_size": 84.4}, "rev-vdW-DF2 against r²SCAN+rVV10": {"on_each_member's_sign": {"agree": 3, "disagree": 0}, "on_each_pair's_order": {"agree": 3, "disagree": 0}, "mean_difference": -0.963, "mean_absolute_difference_as_percent_of_the_mean_size": 14.5, "mean_absolute_difference_in_changes_between_members_as_percent_of_their_mean_size": 2.2}, "ωB97M-V against r²SCAN+rVV10": {"on_each_member's_sign": {"agree": 3, "disagree": 0}, "on_each_pair's_order": {"agree": 3, "disagree": 0}, "mean_difference": 0.367, "mean_absolute_difference_as_percent_of_the_mean_size": 5.5, "mean_absolute_difference_in_changes_between_members_as_percent_of_their_mean_size": 48.9}, "RPBE against r²SCAN+rVV10": {"on_each_member's_sign": {"agree": 3, "disagree": 0}, "on_each_pair's_order": {"agree": 0, "disagree": 2, "too_close_to_tell": 1}, "mean_difference": -3.77, "mean_absolute_difference_as_percent_of_the_mean_size": 56.6, "mean_absolute_difference_in_changes_between_members_as_percent_of_their_mean_size": 115.6}}}, {"quantity": "the energy of the whole removal from this site, in eV", "methods_and_checks": ["A model of a step in thermal atomic layer etching. Materials and reagents are varied systematically, so this pair needn't be a known or workable etch. Each value is the energy of its equation's right side less the left, so a large positive one is a very unfavourable step. What isn't in square brackets is a gas. Each gas is the one written molecule, though some would condense or form dimers, as those of Al and Ga do strongly. Plane-wave PAW DFT, with no zero-point terms. Learned potentials proposed the structures, r²SCAN+rVV10 converged them, and any other method is a single point on those. RPBE has no dispersion term, so can put a state that dispersion binds, as it does a large adsorbed molecule, far too high. This sort missed our check against the temperatures at which chlorosilanes and TiCl₄ begin to etch fluoride powders, which tests only an order. Over 17 cases, the energy of an atom's whole removal from one flat face in r²SCAN+rVV10 put 28 of 38 like pairs (74%) in the measured order, where the mark was 75% and chance gives 50%. Those cases rest on seven slabs, and no other ligand or sort of surface was tested. With two or more ligands on the atom, one search alone can miss a far lower form. "], "members": [{"member": "1", "note": "[surface] + HI → [vacancy] + LaF₂I + HF.", "r²SCAN+rVV10": 6.27, "HSE06-D3(BJ)": 5.75, "rev-vdW-DF2": 5.41, "RPBE": 3.1, "ωB97M-V": 6.47}, {"member": "2", "note": "[surface] + 2 HI → [vacancy] + LaFI₂ + 2 HF.", "r²SCAN+rVV10": 6.36, "HSE06-D3(BJ)": 5.74, "rev-vdW-DF2": 5.6, "RPBE": 3.27, "ωB97M-V": 6.56}, {"member": "3", "note": "[surface] + 3 HI → [vacancy] + LaI₃ + 3 HF.", "r²SCAN+rVV10": 6.52, "HSE06-D3(BJ)": 5.78, "rev-vdW-DF2": 5.86, "RPBE": 3.52, "ωB97M-V": 6.76}], "agreement": {"margin": 0.03, "all methods but RPBE": {"on_each_member's_sign": {"agree": 3, "disagree": 0}, "on_each_pair's_order": {"agree": 1, "disagree": 0, "too_close_to_tell": 2}}, "all methods": {"on_each_member's_sign": {"agree": 3, "disagree": 0}, "on_each_pair's_order": {"agree": 1, "disagree": 0, "too_close_to_tell": 2}}, "HSE06-D3(BJ) against r²SCAN+rVV10": {"on_each_member's_sign": {"agree": 3, "disagree": 0}, "on_each_pair's_order": {"agree": 1, "disagree": 0, "too_close_to_tell": 2}, "mean_difference": -0.627, "mean_absolute_difference_as_percent_of_the_mean_size": 9.8, "mean_absolute_difference_in_changes_between_members_as_percent_of_their_mean_size": 88.0}, "rev-vdW-DF2 against r²SCAN+rVV10": {"on_each_member's_sign": {"agree": 3, "disagree": 0}, "on_each_pair's_order": {"agree": 3, "disagree": 0}, "mean_difference": -0.76, "mean_absolute_difference_as_percent_of_the_mean_size": 11.9, "mean_absolute_difference_in_changes_between_members_as_percent_of_their_mean_size": 80.0}, "ωB97M-V against r²SCAN+rVV10": {"on_each_member's_sign": {"agree": 3, "disagree": 0}, "on_each_pair's_order": {"agree": 3, "disagree": 0}, "mean_difference": 0.213, "mean_absolute_difference_as_percent_of_the_mean_size": 3.3, "mean_absolute_difference_in_changes_between_members_as_percent_of_their_mean_size": 16.0}, "RPBE against r²SCAN+rVV10": {"on_each_member's_sign": {"agree": 3, "disagree": 0}, "on_each_pair's_order": {"agree": 3, "disagree": 0}, "mean_difference": -3.09, "mean_absolute_difference_as_percent_of_the_mean_size": 48.4, "mean_absolute_difference_in_changes_between_members_as_percent_of_their_mean_size": 68.0}}}, {"quantity": "the energy of the whole removal from the bulk crystal, in eV", "methods_and_checks": ["A model of a step in thermal atomic layer etching. Materials and reagents are varied systematically, so this pair needn't be a known or workable etch. Each value is the energy of its equation's right side less the left, so a large positive one is a very unfavourable step. What isn't in square brackets is a gas. Each gas is the one written molecule, though some would condense or form dimers, as those of Al and Ga do strongly. Plane-wave PAW DFT, with no zero-point terms. Learned potentials proposed the structures, r²SCAN+rVV10 converged them, and any other method is a single point on those. RPBE has no dispersion term, so can put a state that dispersion binds, as it does a large adsorbed molecule, far too high. This sort missed our check against the temperatures at which chlorosilanes and TiCl₄ begin to etch fluoride powders, which tests only an order. Over 17 cases, the energy of an atom's whole removal from one flat face in r²SCAN+rVV10 put 28 of 38 like pairs (74%) in the measured order, where the mark was 75% and chance gives 50%. Those cases rest on seven slabs, and no other ligand or sort of surface was tested. With two or more ligands on the atom, one search alone can miss a far lower form. "], "members": [{"member": "1", "note": "[La's share of the crystal] + HI → LaF₂I + HF.", "r²SCAN+rVV10": 4.54, "HSE06-D3(BJ)": 4.29, "rev-vdW-DF2": 4.02, "RPBE": 2.44, "ωB97M-V": 4.7}, {"member": "2", "note": "[La's share of the crystal] + 2 HI → LaFI₂ + 2 HF.", "r²SCAN+rVV10": 4.62, "HSE06-D3(BJ)": 4.27, "rev-vdW-DF2": 4.21, "RPBE": 2.61, "ωB97M-V": 4.79}, {"member": "3", "note": "[La's share of the crystal] + 3 HI → LaI₃ + 3 HF.", "r²SCAN+rVV10": 4.79, "HSE06-D3(BJ)": 4.32, "rev-vdW-DF2": 4.46, "RPBE": 2.86, "ωB97M-V": 4.99}], "agreement": {"margin": 0.03, "all methods but RPBE": {"on_each_member's_sign": {"agree": 3, "disagree": 0}, "on_each_pair's_order": {"agree": 1, "disagree": 0, "too_close_to_tell": 2}}, "all methods": {"on_each_member's_sign": {"agree": 3, "disagree": 0}, "on_each_pair's_order": {"agree": 1, "disagree": 0, "too_close_to_tell": 2}}, "HSE06-D3(BJ) against r²SCAN+rVV10": {"on_each_member's_sign": {"agree": 3, "disagree": 0}, "on_each_pair's_order": {"agree": 1, "disagree": 0, "too_close_to_tell": 2}, "mean_difference": -0.357, "mean_absolute_difference_as_percent_of_the_mean_size": 7.7, "mean_absolute_difference_in_changes_between_members_as_percent_of_their_mean_size": 88.0}, "rev-vdW-DF2 against r²SCAN+rVV10": {"on_each_member's_sign": {"agree": 3, "disagree": 0}, "on_each_pair's_order": {"agree": 3, "disagree": 0}, "mean_difference": -0.42, "mean_absolute_difference_as_percent_of_the_mean_size": 9.0, "mean_absolute_difference_in_changes_between_members_as_percent_of_their_mean_size": 76.0}, "ωB97M-V against r²SCAN+rVV10": {"on_each_member's_sign": {"agree": 3, "disagree": 0}, "on_each_pair's_order": {"agree": 3, "disagree": 0}, "mean_difference": 0.177, "mean_absolute_difference_as_percent_of_the_mean_size": 3.8, "mean_absolute_difference_in_changes_between_members_as_percent_of_their_mean_size": 16.0}, "RPBE against r²SCAN+rVV10": {"on_each_member's_sign": {"agree": 3, "disagree": 0}, "on_each_pair's_order": {"agree": 3, "disagree": 0}, "mean_difference": -2.01, "mean_absolute_difference_as_percent_of_the_mean_size": 43.3, "mean_absolute_difference_in_changes_between_members_as_percent_of_their_mean_size": 68.0}}}, {"quantity": "the energy to take up the last ligand from another reagent, in eV", "methods_and_checks": ["A model of a step in thermal atomic layer etching. Materials and reagents are varied systematically, so this pair needn't be a known or workable etch. Each value is the energy of its equation's right side less the left, so a large positive one is a very unfavourable step. What isn't in square brackets is a gas. Each gas is the one written molecule, though some would condense or form dimers, as those of Al and Ga do strongly. Plane-wave PAW DFT, with no zero-point terms. Learned potentials proposed the structures, r²SCAN+rVV10 converged them, and any other method is a single point on those. RPBE has no dispersion term, so can put a state that dispersion binds, as it does a large adsorbed molecule, far too high. This sort missed our check against the temperatures at which chlorosilanes and TiCl₄ begin to etch fluoride powders, which tests only an order. Over 17 cases, the energy of an atom's whole removal from one flat face in r²SCAN+rVV10 put 28 of 38 like pairs (74%) in the measured order, where the mark was 75% and chance gives 50%. Those cases rest on seven slabs, and no other ligand or sort of surface was tested. With two or more ligands on the atom, one search alone can miss a far lower form. "], "members": [{"member": "1", "note": "[surface] + SiI₄ → [La with 1 I] + SiFI₃.", "r²SCAN+rVV10": -0.72, "HSE06-D3(BJ)": -0.8, "rev-vdW-DF2": -0.55, "RPBE": -0.3, "ωB97M-V": -0.8}, {"member": "2", "note": "[La with 1 I] + SiI₄ → [La with 2 I] + SiFI₃.", "r²SCAN+rVV10": -0.7, "HSE06-D3(BJ)": -0.8, "rev-vdW-DF2": -0.54, "RPBE": -0.27, "ωB97M-V": -0.78}, {"member": "3", "note": "[La with 2 I] + SiI₄ → [La with 3 I] + SiFI₃.", "r²SCAN+rVV10": -0.65, "HSE06-D3(BJ)": -0.75, "rev-vdW-DF2": -0.48, "RPBE": -0.21, "ωB97M-V": -0.74}], "agreement": {"margin": 0.03, "all methods but RPBE": {"on_each_member's_sign": {"agree": 3, "disagree": 0}, "on_each_pair's_order": {"agree": 2, "disagree": 0, "too_close_to_tell": 1}}, "all methods": {"on_each_member's_sign": {"agree": 3, "disagree": 0}, "on_each_pair's_order": {"agree": 2, "disagree": 0, "too_close_to_tell": 1}}, "HSE06-D3(BJ) against r²SCAN+rVV10": {"on_each_member's_sign": {"agree": 3, "disagree": 0}, "on_each_pair's_order": {"agree": 2, "disagree": 0, "too_close_to_tell": 1}, "mean_difference": -0.0933, "mean_absolute_difference_as_percent_of_the_mean_size": 13.5, "mean_absolute_difference_in_changes_between_members_as_percent_of_their_mean_size": 28.6}, "rev-vdW-DF2 against r²SCAN+rVV10": {"on_each_member's_sign": {"agree": 3, "disagree": 0}, "on_each_pair's_order": {"agree": 2, "disagree": 0, "too_close_to_tell": 1}, "mean_difference": 0.167, "mean_absolute_difference_as_percent_of_the_mean_size": 24.2, "mean_absolute_difference_in_changes_between_members_as_percent_of_their_mean_size": 14.3}, "ωB97M-V against r²SCAN+rVV10": {"on_each_member's_sign": {"agree": 3, "disagree": 0}, "on_each_pair's_order": {"agree": 2, "disagree": 0, "too_close_to_tell": 1}, "mean_difference": -0.0833, "mean_absolute_difference_as_percent_of_the_mean_size": 12.1, "mean_absolute_difference_in_changes_between_members_as_percent_of_their_mean_size": 14.3}, "RPBE against r²SCAN+rVV10": {"on_each_member's_sign": {"agree": 3, "disagree": 0}, "on_each_pair's_order": {"agree": 2, "disagree": 0, "too_close_to_tell": 1}, "mean_difference": 0.43, "mean_absolute_difference_as_percent_of_the_mean_size": 62.3, "mean_absolute_difference_in_changes_between_members_as_percent_of_their_mean_size": 28.6}}}, {"quantity": "the energy of the whole removal from this site by that reagent, in eV", "methods_and_checks": ["A model of a step in thermal atomic layer etching. Materials and reagents are varied systematically, so this pair needn't be a known or workable etch. Each value is the energy of its equation's right side less the left, so a large positive one is a very unfavourable step. What isn't in square brackets is a gas. Each gas is the one written molecule, though some would condense or form dimers, as those of Al and Ga do strongly. Plane-wave PAW DFT, with no zero-point terms. Learned potentials proposed the structures, r²SCAN+rVV10 converged them, and any other method is a single point on those. RPBE has no dispersion term, so can put a state that dispersion binds, as it does a large adsorbed molecule, far too high. This sort missed our check against the temperatures at which chlorosilanes and TiCl₄ begin to etch fluoride powders, which tests only an order. Over 17 cases, the energy of an atom's whole removal from one flat face in r²SCAN+rVV10 put 28 of 38 like pairs (74%) in the measured order, where the mark was 75% and chance gives 50%. Those cases rest on seven slabs, and no other ligand or sort of surface was tested. With two or more ligands on the atom, one search alone can miss a far lower form. "], "members": [{"member": "1", "note": "[surface] + SiI₄ → [vacancy] + LaF₂I + SiFI₃.", "r²SCAN+rVV10": 5.7, "HSE06-D3(BJ)": 5.38, "rev-vdW-DF2": 4.91, "RPBE": 2.62, "ωB97M-V": 5.89}, {"member": "2", "note": "[surface] + 2 SiI₄ → [vacancy] + LaFI₂ + 2 SiFI₃.", "r²SCAN+rVV10": 5.22, "HSE06-D3(BJ)": 4.99, "rev-vdW-DF2": 4.6, "RPBE": 2.31, "ωB97M-V": 5.41}, {"member": "3", "note": "[surface] + 3 SiI₄ → [vacancy] + LaI₃ + 3 SiFI₃.", "r²SCAN+rVV10": 4.81, "HSE06-D3(BJ)": 4.66, "rev-vdW-DF2": 4.35, "RPBE": 2.08, "ωB97M-V": 5.04}], "agreement": {"margin": 0.03, "all methods but RPBE": {"on_each_member's_sign": {"agree": 3, "disagree": 0}, "on_each_pair's_order": {"agree": 3, "disagree": 0}}, "all methods": {"on_each_member's_sign": {"agree": 3, "disagree": 0}, "on_each_pair's_order": {"agree": 3, "disagree": 0}}, "HSE06-D3(BJ) against r²SCAN+rVV10": {"on_each_member's_sign": {"agree": 3, "disagree": 0}, "on_each_pair's_order": {"agree": 3, "disagree": 0}, "mean_difference": -0.233, "mean_absolute_difference_as_percent_of_the_mean_size": 4.5, "mean_absolute_difference_in_changes_between_members_as_percent_of_their_mean_size": 19.1}, "rev-vdW-DF2 against r²SCAN+rVV10": {"on_each_member's_sign": {"agree": 3, "disagree": 0}, "on_each_pair's_order": {"agree": 3, "disagree": 0}, "mean_difference": -0.623, "mean_absolute_difference_as_percent_of_the_mean_size": 11.9, "mean_absolute_difference_in_changes_between_members_as_percent_of_their_mean_size": 37.1}, "ωB97M-V against r²SCAN+rVV10": {"on_each_member's_sign": {"agree": 3, "disagree": 0}, "on_each_pair's_order": {"agree": 3, "disagree": 0}, "mean_difference": 0.203, "mean_absolute_difference_as_percent_of_the_mean_size": 3.9, "mean_absolute_difference_in_changes_between_members_as_percent_of_their_mean_size": 4.5}, "RPBE against r²SCAN+rVV10": {"on_each_member's_sign": {"agree": 3, "disagree": 0}, "on_each_pair's_order": {"agree": 3, "disagree": 0}, "mean_difference": -2.91, "mean_absolute_difference_as_percent_of_the_mean_size": 55.4, "mean_absolute_difference_in_changes_between_members_as_percent_of_their_mean_size": 39.3}}}]}